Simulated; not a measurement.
{"formula": "Cu2SeCl2", "space_group": "C2/c", "property": "Bader charges", "method": {"name": "r²SCAN, with Bader's analysis of the density", "program": "our DFT code", "known_error": "In our tests on over 100 crystals, our DFT code's and VASP's mean charges of an element differed by 0.01 e in the median, and by about 0.3 e at most, in perchlorates, where our DFT code's match a calculation with all the electrons."}, "notes": ["A Bader charge is not an oxidation state: in a salt it's usually smaller, and in an alloy it also counts how the atoms share the space.", "Our own script averages the atoms' charges, and gives any maximum of the density on a bond between two like atoms of a non-metal or metalloid to those atoms.", "Electrons between the atoms, as in an electride, count as an atom's unless the density has a maximum there.", "The remaining notes are on the crystal's structure and ground state.", "r²SCAN binds monovalent Cu in halides too weakly against divalent Cu and the metal, by 0.3 to 0.5 eV for each Cu atom in our tests against measurement. So it makes the real CuCl, CuBr and CuI unstable, and halides with less Cu too stable."], "values": {"mean_charges_e": {"Cu": 0.74, "Se": -0.31, "Cl": -0.58}, "mean_basin_volumes_Å3": {"Cu": 12.3, "Se": 24.3, "Cl": 24.0}}, "structure": {"cell": {"a": 12.042, "b": 5.744, "c": 6.151, "beta": 114.34}, "sites": [["Cu", "8f", 0.1111, 0.2372, 0.0427], ["Se", "4e", 0, 0.0522, 0.25], ["Cl", "8f", 0.1691, 0.4267, 0.7692]], "relaxed_in": "r²SCAN", "starting_structure": "a calculated one from the Alexandria database"}, "ground_state": {"method": "r²SCAN", "program": "our DFT code", "energy_above_hull_meV_per_atom": 34, "magnetic_order": "none"}, "run_times": {"this_property": ["Our DFT code, r²SCAN single point with Bader charges (10 atoms, 480 k-points): 24 s on 16 vCPUs (Intel Xeon)."]}}